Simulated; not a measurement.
{"formula": "HfMoO4", "space_group": "C2/m", "property": "surface energy and band edges", "of": {"face": "(1 0 0)", "termination": "O, with HfMoO2 at 1.28 Å beneath it as cut"}, "method": {"name": "r²SCAN+U (U = 2.7 eV on Mo) on a slab", "program": "dft"}, "notes": ["Those differ slightly, which adds to the error of any difference between the runs, and can by itself fail a check.", "The cut breaks 9.3 Hf–O (2.09 Å) bonds per nm², for the two new faces together.", "In the slab, the orbitals that have a U started from the crystal's own filling. The free atoms were slightly shaken. The outer ions' other fillings weren't searched, and one may lie lower.", "The slab is bare and stoichiometric. A learned potential (PET-OMat) chose its cut and starting positions, from which r²SCAN+U relaxed it.", "The values leave out spin–orbit coupling.", "The remaining notes are on the crystal's structure and ground state.", "The gap in r²SCAN+U may be too narrow, but a U on Mo or W can also open a gap in a crystal that is really a metal.", "r²SCAN+U can choose the wrong magnetic order, or give one to a crystal that really has none.", "With a U, an order of the d orbitals can distort a crystal far more than it really does."], "caution": "Some of these results are doubtful; see the notes after them.", "structure": {"cell": {"a": 6.747, "b": 6.711, "c": 3.216, "beta": 91.38}, "sites": [["Hf", "2a", 0, 0, 0], ["Mo", "2d", 0, 0.5, 0.5], ["O", "4h", 0, 0.1975, 0.5], ["O", "4i", 0.3098, 0, 0.0119]], "relaxed_in": "r²SCAN+U (U = 2.7 eV on Mo)", "starting_structure": "a calculated one from the Alexandria database", "slab": {"atoms": 96, "thickness_A": 13.5, "surface_cell": {"a": 6.43, "b": 13.42, "gamma": 90.0}}}, "values": {"surface_energy_J_per_m2": null, "ionisation_energy_eV": null, "electron_affinity_eV": null}, "ground_state": {"method": "r²SCAN+U", "program": "dft", "energy_above_hull_meV_per_atom": 56, "magnetic_order": "antiferromagnetic"}, "notes_on_the_results": {"notes": ["The slab, or the cell that it's set against, may not have kept the crystal's state of spins and orbitals. So its figures are unreliable, and none is given as a value.", "The remaining notes are on the crystal's structure and ground state.", "The crystal's relaxation began in space group Cmmm with 6 atoms in the primitive cell, and didn't keep that symmetry.", "A U works against bonds between atoms of Mo or W, and favours moments in their place. In this crystal, atoms of Mo or W have moments, and their polyhedra share edges or faces. Not all such neighbours really bond. But if these do, their moments, their couplings and the gap may be false, and a form with shorter bonds may be more stable. An oxide may also seem much more stable than it is: of 36 with such moments, the U lowered the energy above the hull in 28, and by over 100 meV per atom in 11."], "on_the_method": {"known_error": "None applies, since it gives no value."}}, "run_times": {"this_property": ["The learned potential PET-OMat, first guess at the structure, which DFT may not use (12 atoms): 22 s on 4 vCPUs (AMD EPYC).", "The learned potential PET-OMat, screening and relaxations of candidate slabs, 3 runs (at most 96 atoms): from 57 s (1 face) to 4.2 min (14 faces) on 16 vCPUs, summing to 6.9 min.", "r²SCAN+U relaxation in a fixed cell, 9 runs (spin-polarised): from 28 s (12 atoms, 105 k-points, 7 steps) to 28 min (96 atoms, 6 k-points, cell with vacuum, 15 steps) on 16 vCPUs (Intel Xeon), summing to 43 min.", "r²SCAN+U single point, 12 runs (spin-polarised): from 10 s (12 atoms, 105 k-points) to 4.0 min (96 atoms, 15 k-points, cell with vacuum) on 16 vCPUs (Intel Xeon), summing to 14 min.", "r²SCAN+U single point with band energies, 2 runs (spin-polarised, cell with vacuum): 2.9 min (36 atoms, 35 k-points, bands at 53 k-points) and 7.0 min (72 atoms, 14 k-points, bands at 29 k-points) on 16 vCPUs (Intel Xeon).", "r²SCAN+U single point with band energies (12 atoms, 60 k-points, bands at 1 k-point, spin-polarised): 23 s on 4 vCPUs (Intel Xeon).", "HSE06 single point with band energies (12 atoms, 60 k-points, bands at 6 k-points, spin-polarised): 44 s on 16 vCPUs (AMD EPYC).", "PBEsol+U single point, 2 runs (12 atoms, 18 k-points, spin-polarised): 5 to 6 s each on 4 vCPUs (AMD EPYC).", "PBEsol+U search for the lowest filling of the orbitals (12 atoms, 18 k-points, spin-polarised, light settings): 18 s on 4 vCPUs (AMD EPYC).", "HSE06 single point with band energies (12 atoms, 60 k-points, bands at 6 k-points, spin-polarised): 2.9 min on 16 vCPUs (AMD EPYC).", "HSE06 single point, 2 runs (spin-polarised, cell with vacuum): 7.2 min (24 atoms, 12 k-points) and 36 min (48 atoms, 4 k-points) on 16 vCPUs (Intel Xeon).", "Together these used 32 vCPU-hours.", "These runs were for 3 cuts of its faces together."]}}